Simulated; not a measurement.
{"material": "amorphous Hf₆₀Ta₂₉Al₁₁ oxide", "nominal_atomic_percent": {"Al": 3.56, "Hf": 19.42, "O": 67.64, "Ta": 9.39}, "how_its_cells_were_made": "The learned potential PET-MAD-S 1.6 cooled 6 melts of about 100 atoms (starting temperature 4300 to 4500 K) at 96 to 99 K/ps, with its pressure corrected to DFT's, to 45% of their starting temperature, and then to 300 K in a few ps. VASP, in r²SCAN+rVV10 without spin, then relaxed each glass's atoms and volume at 0 K. Springs kept the hot anions from pairing. So fast a quench leaves more disorder than a real glass has, and the composition may really crystallise or unmix.", "cells": 6, "density": {"method": "The volume that VASP's r²SCAN+rVV10 gave after the learned potential's quench.", "known_error": "It was 4% from the measured density (root mean square) in 45 oxide glasses and dense films.", "g_per_cm3": 8.41}, "thermal_conductivity": {"method": "Calculated by the harmonic theory of Allen and Feldman, in r²SCAN+rVV10 without spin, by our plane-wave PAW DFT code. That relaxed each cell's atoms again at its volume, to 0.003 eV/Å, and found its force constants by perturbation theory, at 500 eV and Γ. They were interpolated to 4×4×4 wavevectors, with the long-ranged forces of the Born charges. A mode's diffusivity sums its couplings to the others by the heat flux, and we gave that sum's delta function a Gaussian's standard deviation of 1.1 to 1.2 meV, which is four spacings of the lower half of the modes. The modes have Bose–Einstein statistics, and the structure is frozen at every temperature. Anharmonicity, the long free paths of sound waves, any electrons' heat and a film's interfaces are left out.", "known_error": "It usually reads low, and it failed its check on films. For about 55 bulk oxide glasses at room temperature, it gave a median 0.8 of the measured value, and 0.65 to 1.1 for eight in ten. About a quarter of those were measured as diffusivities, which we multiplied by our own heat capacities. For 19 oxide and nitride films the median was 0.8 too, but that range was 0.5 to 1.6, and it predicted the changes between one laboratory's films no better than assuming none. In–Zn and In–Ga–Zn oxides read 0.45 to 0.75, and no oxide of Hf or Zr could be checked. Other temperatures are nearly unchecked, and the cold values can be much lower still, as Si₃N₄'s was at 100 K.", "numerical_tests": "In tests on three to fourteen oxide cells each, other k-points, a higher cutoff or HSE06 moved the value at 300 K by under 2%. Twice the atoms moved Al₂O₃'s by 2%, and SiO₂'s by −1 ± 8%. VASP's force constants, with our own sum, agreed within 3% in two cells.", "cautions": ["Some of these results are doubtful; see the notes after them."], "at_300_k_w_per_m_k": 0.78, "its_standard_error_over_the_cells": 0.02, "by_cell_at_300_k_w_per_m_k": {"1": 0.798, "2": 0.784, "3": 0.683, "4": 0.837, "5": 0.79, "6": 0.785}, "thermal_diffusivity_at_300_k_mm2_per_s": 0.319, "by_temperature_w_per_m_k": {"100 K": 0.378, "150 K": 0.522, "200 K": 0.634, "250 K": 0.718, "300 K": 0.78, "400 K": 0.859, "500 K": 0.905, "600 K": 0.933}, "notes_on_the_results": {"cautions": ["In cell 3, some interpolated modes away from Γ are imaginary, and are left out."]}}, "minimum_thermal_conductivity": {"method": "Cahill and Pohl's formula, for comparison, with the speeds of sound from Voigt's averages of VASP's r²SCAN+rVV10 elastic constants. For those a learned potential proposed how the ions follow a strain.", "known_error": "For about 75 oxides and nitrides, the value at 300 K was a median 1.0 times the measured one, and 0.7 to 1.6 for eight in ten. Such cells' Young's moduli average about a fifth under the measured ones, so the speeds are probably a tenth low.", "longitudinal_and_transverse_speeds_km_per_s": [4.66, 2.48], "at_300_k_w_per_m_k": 0.9, "at_high_temperature_w_per_m_k": 0.99}, "thermodynamics": {"method": "Our harmonic sums over the same r²SCAN+rVV10 modes of our DFT code, at constant volume.", "known_error": "They weren't checked against measurements. They leave out anharmonicity, expansion, the glass transition and the configurational entropy.", "heat_capacity_j_per_g_k": {"100 K": 0.121, "150 K": 0.18, "200 K": 0.227, "250 K": 0.263, "300 K": 0.29, "400 K": 0.326, "500 K": 0.346, "600 K": 0.359}, "vibrational_entropy_at_300_k_j_per_k_and_mole_of_atoms": 19.6, "zero_point_energy_mev_per_atom": 71.3}, "vibrations": {"method": "Our sums over the same harmonic r²SCAN+rVV10 modes and Allen–Feldman diffusivities of our DFT code, with the cells pooled. A participation ratio is 1 where all atoms share a mode's energy equally.", "known_error": "They weren't checked against measurements. In four cells of various glasses, VASP's wavenumbers agreed within about 5 cm⁻¹ (root mean square). So small a cell describes the lowest band poorly, and overstates a localised mode's participation ratio.", "columns": ["per cent of the modes", "their mean diffusivity in mm²/s", "per cent of the conductivity at 300 K", "their mean participation ratio at Γ", "per cent of the infrared intensity at Γ, by the Born charges of every cell"], "by_wavenumber_per_cm": {"0 to 100": [9.7, 0.519, 21.2, 0.22, 0.8], "100 to 200": [18.3, 0.336, 24.9, 0.29, 4.5], "200 to 300": [14.9, 0.255, 14.2, 0.35, 14.1], "300 to 400": [13.4, 0.301, 13.6, 0.35, 21.3], "400 to 500": [13.0, 0.276, 10.5, 0.32, 17.3], "500 to 600": [10.8, 0.254, 6.8, 0.26, 17.7], "600 to 700": [8.0, 0.285, 4.6, 0.26, 11.1], "700 to 800": [5.9, 0.321, 3.0, 0.25, 7.3], "800 to 900": [4.2, 0.181, 1.0, 0.13, 3.7], "900 to 1000": [1.7, 0.085, 0.1, 0.05, 2.1], "1000 to 1100": [0.1, 0.019, 0.0, 0.02, 0.1]}}, "dielectric_response": {"method": "Perturbation theory in r²SCAN+rVV10 by our DFT code, on a shifted 2×2×2 mesh, with the ions' part from the harmonic modes at Γ. One soft mode can dominate that part in a cell, so these are medians over every cell.", "known_error": "These weren't themselves checked against measurements. In 356 oxide cells both constants were a median 2% above those of a method in VASP, whose static constant erred by about 25% against measured oxides. That one was 1.6 to 1.8 times too high for five of nine films with much La or Zr, and only 0.4 to 0.6 of the four highest measured constants, those of Nb₂O₅, SrTa₂O₆, LaLuO₃ and a bismuth borate.", "electronic_dielectric_constant": 4.25, "static_dielectric_constant": 18.4, "mean_born_charges_e": {"Al": 3.11, "Hf": 5.11, "O": -2.43, "Ta": 5.73}}, "run_times": ["r²SCAN+rVV10 relaxation, perturbation theory with a field and Allen–Feldman sums in our DFT code, 6 runs (96 to 102 atoms): 693 to 777 s each on 16 vCPUs (AMD EPYC)."]}